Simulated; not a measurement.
{"formula": "Bi2ScCrO6", "space_group": "P2_1/c", "property": "electronic permittivity and Born charges", "method": {"name": "HSE06 perturbation theory, with the ions held, on the structure from r²SCAN+U (U = 1 eV on Cr), in its magnetic order", "program": "dft", "known_error": "In our tests of HSE06 on 15 magnetic insulators, beside four in which it gave no value or didn't finish, the electronic permittivity was typically 6% from the measured one, and no crystal's mean error was much over 10%, except in two compounds of Eu, whose values were 20 and 51% too high."}, "notes": ["The indices and the reflectance, at normal incidence, hold well below the gap and above the vibrations, and the polarisability is by Clausius and Mossotti's relation. A single permittivity is a mean over directions, and the single index and the reflectance follow from the mean electronic permittivity. The principal indices are listed lowest first, and the birefringence is their spread.", "Tensors have x along a and y in the plane of a and b, and a Born tensor is that of the atom at its site's listed position, with a row for each direction of the field. An element's sites are numbered in the structure's order.", "The structure's stability wasn't tested in HSE06.", "The values leave out spin–orbit coupling.", "The remaining notes are on the crystal's structure and ground state.", "In our tests on oxides, the gap in r²SCAN with a U missed measured ones by 0.5 eV on average, and was about as often too wide as too narrow.", "With spin–orbit coupling a gap in r²SCAN+U is usually too narrow, so it needn't be nearer the real one than the gap without.", "r²SCAN+U can choose the wrong magnetic order, or give one to a crystal that really has none."], "structure": {"cell": {"a": 5.471, "b": 5.72, "c": 9.595, "beta": 124.7}, "sites": [["Bi", "4e", 0.2582, 0.0453, 0.7492], ["Sc", "2a", 0, 0, 0], ["Cr", "2d", 0.5, 0, 0.5], ["O", "4e", 0.1552, 0.0291, 0.2568], ["O", "4e", 0.2451, 0.6906, 0.0476], ["O", "4e", 0.364, 0.2029, 0.0489]], "relaxed_in": "r²SCAN+U (U = 1 eV on Cr)", "starting_structure": "a calculated one from the Alexandria database"}, "values": {"electronic_permittivity": 6.07, "refractive_index": 2.46, "principal_refractive_indices": [2.442, 2.466, 2.486], "birefringence": 0.044, "reflectance_below_the_gap": 0.179, "electronic_polarisability_Å3_per_formula_unit": 18.5, "electronic_permittivity_tensor": [[6.18, 0, 0], [0, 5.96, 0], [0, 0, 6.08]], "born_charges_e": [{"site": "Bi", "mean": 5.02, "tensor": [[5.14, -0.64, -0.04], [-0.1, 4.88, 0.03], [-0.01, 0.04, 5.04]]}, {"site": "Sc", "mean": 4.09, "tensor": [[4.09, -0.03, -0.2], [-0.38, 4.19, 0.19], [0.3, 0.02, 4.0]]}, {"site": "Cr", "mean": 3.32, "tensor": [[3.3, 0.03, 0.31], [-0.5, 3.4, -0.21], [-0.36, 0, 3.26]]}, {"site": "O1", "mean": -2.84, "tensor": [[-3.16, -0.63, -0.06], [-0.73, -2.4, 0.03], [-0.06, -0.02, -2.96]]}, {"site": "O2", "mean": -2.95, "tensor": [[-2.89, 0.04, -0.08], [0.04, -3.09, 0.24], [-0.01, 0.3, -2.88]]}, {"site": "O3", "mean": -2.94, "tensor": [[-2.8, -0.03, 0.12], [-0.08, -3.19, 0.28], [0.12, 0.35, -2.84]]}]}, "ground_state": {"method": "r²SCAN+U", "program": "dft", "energy_above_hull_meV_per_atom": 34, "magnetic_order": "antiferromagnetic"}, "run_times": {"this_property": ["HSE06 single point (20 atoms, 24 k-points, spin-polarised): 41 s on 16 vCPUs (Intel Xeon).", "HSE06 DFPT permittivity and Born charges with their ground state (20 atoms, 24 k-points, further k-points of its own for the field's response, spin-polarised): 7.6 min on 32 vCPUs (Intel Xeon).", "Together these used 4.2 vCPU-hours."]}}